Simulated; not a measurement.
{"formula": "C16H12I2N4", "space_group": "P2_1/c", "property": "refractive index and optical absorption", "method": {"name": "r²SCAN+rVV10 by independent particles, moved to HSE06's gap, without excitons, local fields, phonons or spin–orbit coupling", "program": "dft", "known_error": "In our tests on three crystals of molecules or rare-gas atoms the refractive index was 6 to 9% too high, partly because their relaxed cells are denser than the measured ones."}, "notes": ["Local fields, which are strong in a molecule or a molecular ion, would lower the index most along its bonds, and can halve the birefringence. If p, d or f levels of I form a band edge, spin–orbit coupling mixes them, which can brighten a weak or forbidden transition, though not one that parity forbids, and can shrink the spread between polarisations.", "The onsets rest on HSE06's gap, which is too narrow in such crystals, and leave out excitons, which lower a real edge and so take back much of that error, or reverse it. In our two tests, that gap lay 0.3 and 0.4 eV above the measured edge of absorption.", "Coordinates of k are in the reciprocal axes of the conventional cell."], "caution": "The crystal's structure or ground state is in some doubt; see the notes after the results.", "values": {"refractive_index_at_long_wavelengths": 1.93, "electronic_permittivity": 3.8, "refractive_index_at_589_nm": 2.12, "refractive_index_at_589_nm_by_polarisation": {"at 49° from a": 1.85, "along b": 1.9, "at 36° from c": 2.61}, "birefringence_at_long_wavelengths": 0.584, "birefringence_at_589_nm": 0.762, "abbe_number": null, "onset_of_direct_absorption_at_1_per_μm_eV": 2.23, "onset_above_band_gap_eV": 0.02, "onset_of_direct_absorption_at_10_per_μm_eV": 3.6, "direct_absorption_at_589_nm_per_μm": 0, "efficiency_of_an_ideal_solar_cell_0.5_μm_thick_by_direct_absorption_percent": 15.0}, "structure": {"cell": {"a": 10.03, "b": 9.406, "c": 8.608, "beta": 103.38}, "sites": [["C", "4e", 0.0084, 0.1143, 0.1043], ["C", "4e", 0.0693, 0.0045, 0.8781], ["C", "4e", 0.0778, 0.1192, 0.982], ["C", "4e", 0.2615, 0.5955, 0.8163], ["C", "4e", 0.3162, 0.6184, 0.6846], ["C", "4e", 0.3814, 0.1122, 0.3782], ["C", "4e", 0.4083, 0.519, 0.6503], ["C", "4e", 0.4412, 0.0998, 0.2491], ["H", "4e", 0.0173, 0.2032, 0.1862], ["H", "4e", 0.1383, 0.2125, 0.9699], ["H", "4e", 0.1891, 0.6707, 0.8464], ["H", "4e", 0.2884, 0.7111, 0.6094], ["H", "4e", 0.4062, 0.2023, 0.4588], ["H", "4e", 0.5132, 0.178, 0.2262], ["N", "4e", 0.2935, 0.0168, 0.4125], ["N", "4e", 0.465, 0.5497, 0.5187], ["I", "4e", 0.173, 0.0113, 0.6912]], "relaxed_in": "r²SCAN+rVV10", "starting_structure": "a measured one from the Crystallography Open Database"}, "ground_state": {"method": "r²SCAN+rVV10", "program": "dft", "energy_above_hull_meV_per_atom": 347, "magnetic_order": "none"}, "notes_on_the_results": {"notes": ["Every transition is moved up by 0.74 eV, which makes the least direct gap 2.23 eV, as in HSE06. The band gap in HSE06 is 2.21 eV, and without phonons nothing is absorbed between the two.", "The transition across r²SCAN+rVV10's least direct gap, at a point near k = (0.38, 0, −0.47), is weak: its Kane energy 2|p|²/m is 0.19 eV, as a mean over polarisations. Several states lie at each end, and the Kane energy is summed over those at one end. The first transition at that point whose mean Kane energy is 1 eV or more lies 1.49 eV higher.", "Some polarisation reaches 1 per μm at 2.23 eV, and at 3.22 eV all of them do, a spread of 0.98 eV. The first polarisation lies at 14° from a and the last along c, 63° apart. In between, the strongest absorption falls back to 0.87 per μm, at 2.78 eV.", "Up to 9 eV, the mean ε₂, smoothed by 0.1 eV, has 6 peaks, of which the lowest in energy and the most prominent are 0.99 at 2.3 eV, 5.3 at 3.9 eV, 2.3 at 4.8 eV and 6.4 at 6.3 eV.", "The mean index doesn't rise from 656 nm to 486, where it is 2.04 and 1.95, so it has no Abbe number.", "The mean indices, the absorption, its onsets and the efficiency are from n and k averaged over the three principal polarisations, whose permittivities are the eigenvalues of the complex tensor. The electronic permittivity is the mean of those eigenvalues in the static limit, and so needn't be the mean index squared.", "Sunlight (AM1.5G) offers 10.4 mA/cm² above the band gap of 2.21 eV, of which a film 500 nm thick on a mirror, with no reflection at its front, absorbs 8.6. With only the radiative loss of a perfect absorber with that gap, a film's efficiency would be 15.0%.", "The remaining notes are on the crystal's structure and ground state.", "Its volume ends 9% smaller than in the measured structure from which it began. The calculation leaves out thermal and zero-point expansion.", "In our tests on crystals of molecules, so narrow a gap in r²SCAN+rVV10 was typically 25 to 40% narrower than HSE06's, which may itself be too narrow."]}, "run_times": {"this_property": ["HSE06 single point with band energies (68 atoms, 18 k-points, bands at 9 k-points): 41 s on 32 vCPUs (Intel Xeon).", "r²SCAN+rVV10 single point with independent-particle optics (68 atoms, 24 k-points, 310 bands, k·p interpolation between the k-points): 1.7 min on 16 vCPUs (Intel Xeon).", "r²SCAN+rVV10 single point with independent-particle optics (68 atoms, 24 k-points, 1 k-point for the optics, 83 empty bands): 41 s on 16 vCPUs (Intel Xeon).", "Together these used 59 vCPU-minutes."]}}